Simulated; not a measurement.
{"formula": "CuGaTe2", "space_group": "I-42d", "property": "the gap in a hybrid that is tuned to an exact condition in this crystal", "method": {"name": "an optimally tuned hybrid, starting from the crystal as relaxed in r²SCAN+rVV10", "program": "Our DFT code; Quantum ESPRESSO 7.5 and the patched development version 8.0dev_s227 for the tuning; Wannier90 4.0.3", "run_in": "an optimally tuned hybrid with spin–orbit coupling", "in_general": "It is a PBE-based variant of Wing et al.'s hybrid (arXiv:2012.03278). Exact exchange has a share 1/ε∞ at long range. At short range it is tuned until removing an electron from a valence Wannier function costs its level's depth. Elements beyond Ni bring spin–orbit coupling. On 16 simple solids' measured cells, ours missed measured gaps by 0.13 eV on average, 0.4 at worst, allowing for omitted zero-point motion. Quantum ESPRESSO gives the energies, Wannier90 the function, pydefect the images' term and our DFT code the bands. Our own scripts find the share and the function's level and spread, and take spin–orbit coupling and off-mesh edges from a simpler hybrid.", "caveats": ["With r²SCAN's permittivity in place of a hybrid's, this version's gaps lay 0.1 eV under the published method's on average in 16 solids, and 0.3 eV under at most."]}, "notes": ["The crystal as relaxed in r²SCAN+rVV10 was calculated, with no atom moved, in a hybrid based on PBE whose share of exact exchange changes smoothly with the distance between electrons, from one value to another, and is half-way at 1.3 Å. That distance, set by a range parameter of 0.2 per bohr, is held fixed. Quantum ESPRESSO and Wannier90 tuned the share, and our DFT code gave the bands."], "values": {"band_gap_by_the_optimally_tuned_hybrid_in_eV": 1.23, "excess_of_the_least_direct_gap_over_the_band_gap_by_the_optimally_tuned_hybrid_in_eV": 0, "tuned_share_of_exact_exchange_at_short_range_in_%": 27.6, "spread_of_the_Wannier_function_that_it's_tuned_on_in_Å²": 7.13}, "structure": {"cell": {"a": 6.002, "c": 11.954}, "sites": [["Cu", "4a", 0, 0, 0], ["Ga", "4b", 0, 0, 0.5], ["Te", "8d", 0.2382, 0.25, 0.125]], "relaxed_in": "r²SCAN+rVV10", "starting_structure": "a calculated one from the Materials Project"}, "notes_on_the_results": {"notes": ["At long range the share is 8.7%, the inverse of the electronic permittivity, which by perturbation theory in r²SCAN is 11.6, the mean of the principal values 11.6, 11.6 and 11.6.", "The share at short range was tuned on a Wannier function of the topmost isolated valence bands (10 per formula unit). Of the functions nearest to Te, which make up 69% of the levels near the valence top, it had the highest mean level in a first trial. Its centre is 1.08 Å from Te and 1.58 Å from Ga, and its spread is 7.13 Å².", "In exact theory, taking an electron out of the highest filled level costs just that level's depth. A solid's bands are too spread out to show whether a hybrid obeys this, so it is asked of the function. In a cell of 40 atoms, with 0.18 eV added for the hole's periodic images, taking the electron out cost 0.04 eV more than the depth at a share of 23%, and within 0.01 eV of the depth at a share of 28%. A straight line through those gives the tuned share, 27.6%. An error of a tenth in the images' term would move that by 1.9 points.", "Band gap in the tuned hybrid, with spin–orbit coupling: 1.23 eV, direct, at Γ. Without the coupling the band gap is 1.49 eV."]}, "run_times": {"this_calculation": ["Our DFT code, r²SCAN DFPT permittivity and Born charges with their ground state (8 atoms, 200 k-points, 800-point k-mesh for the field's response in a reduced basis): 7.7 min on 16 vCPUs (Intel Xeon).", "Our DFT code, r²SCAN DFPT permittivity and Born charges with their ground state (8 atoms, 800 k-points, 1,920-point k-mesh for the field's response in a reduced basis): 20 min on 32 vCPUs (AMD EPYC).", "pydefect, image-charge correction: 2 s on 4 vCPUs (Intel Xeon).", "Our DFT code, PBE-based global hybrid single point (8 atoms, 75 k-points): 20 s on 16 vCPUs (AMD EPYC).", "Our DFT code, PBE-based global hybrid single point with band energies (8 atoms, 75 k-points, bands at 3 k-points): 40 s on 16 vCPUs (AMD EPYC).", "Our DFT code, range-separated hybrid single point (8 atoms, 75 k-points): 22 s on 16 vCPUs (AMD EPYC).", "Our DFT code, r²SCAN+SOC single point with band energies (8 atoms, 75 k-points, with a search for the band edges over many further k-points): 45 s on 16 vCPUs (AMD EPYC).", "Our DFT code, PBE-based global hybrid+SOC single point (8 atoms, 75 k-points): 3.5 min on 16 vCPUs (AMD EPYC)."]}}